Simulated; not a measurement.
{"formula": "Cs2Na(CO3)2", "space_group": "R-3m", "property": "magnetic ordering temperature, exchange couplings and magnons", "method": {"name": "r²SCAN linear response, with a classical Monte Carlo", "program": "The DFT code and UppASD 6.0.2"}, "notes": ["These values belong to the calculated collinear order, which may well not be the real one, and another order would have others.", "The spins are turned slightly, with all the electrons free to relax, and the energy is mapped on E = −Σ J e·e over pairs of unit vectors, so a positive J favours parallel spins.", "The Curie–Weiss temperature is much rougher than an ordering temperature, and can have the wrong sign where couplings compete.", "A coupling's neighbours are the number of such pairs that an atom of its first site has, on average.", "The remaining notes are on the crystal's structure and ground state.", "r²SCAN can give a metal moments that are too large, or that the real one lacks, and can choose the wrong order."], "caution": "Some of these results are doubtful; see the notes after them.", "values": {"curie_temperature_K": 20, "mean_field_temperature_K": 137, "curie_weiss_temperature_K": 137, "model_keeps_the_order": true, "magnon_bandwidth_meV": 627, "spin_wave_stiffness_meV_Å2": 80, "exchange_stiffness_pJ_per_m": 0.18, "mean_spins_with_what_they_induce_μB": {"O": 0.17}, "chief_couplings": [{"pair": "O–O", "distance_Å": 2.22, "neighbours": 2, "J_meV": 16.3}, {"pair": "O–O", "distance_Å": 3.32, "neighbours": 2, "J_meV": 0.42}, {"pair": "O–O", "distance_Å": 3.64, "neighbours": 2, "J_meV": 0.0}, {"pair": "O–O", "distance_Å": 3.72, "neighbours": 2, "J_meV": 0.01}, {"pair": "O–O", "distance_Å": 4.0, "neighbours": 2, "J_meV": 0.1}, {"pair": "O–O", "distance_Å": 4.9, "neighbours": 4, "J_meV": 0.13}]}, "structure": {"cell": {"a": 5.857, "c": 18.214}, "sites": [["Cs", "6c", 0, 0, 0.218], ["Na", "3a", 0, 0, 0], ["C", "6c", 0, 0, 0.4042], ["O", "18h", 0.1263, 0.8737, 0.5959]], "relaxed_in": "r²SCAN", "starting_structure": "a calculated one from the Alexandria database"}, "ground_state": {"method": "r²SCAN", "program": "dft", "energy_above_hull_meV_per_atom": 30, "magnetic_order": "ferromagnetic", "kind_of_order_is_decided_in_this_method": false}, "notes_on_the_results": {"notes": ["No d or f shell in it has a moment of over 0.25 μB, so the model takes the atoms with the largest moments for its spins. Such moments needn't act as rigid spins, so its temperatures may be far off.", "An oxide or a halide without a gap is often a false metal, whose couplings can be far from the real crystal's.", "In this calculation it is a metal.", "All of one atom's couplings add up to: O +35.4 meV. The model fades them out between 12 and 24 Å, and each sum is of the faded ones, though the chief couplings are given whole.", "In the model this order is stable against every small turn, so no spiral, canting or other order lies lower.", "Moments this small change their size as they turn, which the model leaves out, so the temperatures may be wrong by a factor of two or more.", "The magnons are from linear spin-wave theory without anisotropy. Their stiffness is the geometric mean of three principal values that run from 21 to 160 meV Å². The higher magnons would be broadened by the electrons' spin flips. The model holds these small moments at a fixed size, so its magnons may be far off.", "The response is on a k-mesh of 675 points, with a smearing of 0.1 eV.", "A metal's distant couplings converge slowly. In our test on 142 metals of up to 16 atoms, by the force theorem, a k-mesh 1.5 times as fine, with the couplings faded out by 36 Å, changed the mean-field temperature by a median 1%. It changed those stiffnesses and magnon speeds that we would give as values by a median 3%, and one in ten by over 14%, and it reversed the order's stability against small turns in 9 of the metals.", "The remaining notes are on the crystal's structure and ground state.", "The magnetic order is undecided, since a rougher run with opposed spins, which are slight within the atomic spheres, ended near or below parallel spins and wasn't followed up.", "The ground state's Fermi level lies less than 0.1 eV above a gap of about 0.5 eV, with 1 electron between them for every 11 atoms, and about 0.2 eV below a gap of about 5.2 eV, with 1 hole between them for every 11 atoms. The crystal's carriers and moments are those of holes in its anions' p bands. A functional without exact exchange spreads such holes too far, and so can a hybrid on the same symmetric structure. A real crystal would probably trap them, on single anions or in bonds between two, and not be a magnetic metal."]}, "run_times": {"this_property": ["r²SCAN single point (11 atoms, 108 k-points, spin-polarised, light settings): 9 s on 4 vCPUs (Intel Xeon).", "r²SCAN single point with exchange couplings (11 atoms, 675 k-points, spin-polarised): 10 min on 8 vCPUs (Intel Xeon).", "UppASD, classical Heisenberg Monte Carlo temperature scan with the model's ground state and spin waves (6 spins and 5,817 couplings per cell, supercells of some thousands of spins): 4.0 min on 2 vCPUs (AMD EPYC).", "Together these used 91 vCPU-minutes."]}}